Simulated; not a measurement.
{"formula": "Rh2Zn2Si", "space_group": "P4/mbm", "property": "orbital make-up of the electronic states", "method": {"name": "r²SCAN, with Löwdin's projections of the states", "program": "our DFT code", "known_error": "In our tests on 61 crystals, our DFT code and VASP agreed within 0.05 eV on a centre and 1 point on a share nine times in ten, but another choice of orbitals often changes a share by 10 to 60% of itself, and typically moves a centre by 0.1 eV, or by 0.3 for an early metal's d and 0.7 for a metal's p."}, "notes": ["Our DFT code projects the states on free atoms' orbitals, made orthogonal by Löwdin's method, and our own script averages over energy, so counts and shares are approximate.", "A shell's centre is the mean energy of the middle 80% of its filled states, over all its element's atoms, and its marks are the means around their 10% and 90% points. Its count includes its share of the bonds, so a formally empty shell has one too.", "In our tests against measurement (in arXiv:1505.05245 and arXiv:2007.11150), r²SCAN put the d states of Zn and Cd 1.6 to 3.2 eV too high.", "Energies are from the Fermi level, and states are counted down to −12 eV, or −17 for Zn 3d and Si 3p. A shell may have gaps between its marks, so its centre is a mean and needn't be a level. Weight in a distant band can pull a mark far out, and the centre too.", "Densities of states are of both spins, and are converged to about 5%, except beside narrow peaks and in dips. Those at the Fermi level are averaged over about 0.1 eV, so beside a steep edge they take in its tail.", "The rest of the states lies in shells that aren't named, such as most elements' outer s, or in no orbital, as between the atoms. Most metals' empty p shells aren't projected on, so their neighbours' counts and shares take in part of that weight."], "structure": {"cell": {"a": 6.05, "c": 3.971}, "sites": [["Rh", "4g", 0.157, 0.657, 0], ["Zn", "4h", 0.3497, 0.8497, 0.5], ["Si", "2a", 0, 0, 0]], "relaxed_in": "r²SCAN", "starting_structure": "a calculated one from the Alexandria database"}, "values": {"filled_shells": {"Rh 4d": {"electrons_per_atom": 8.6, "centre_eV": -3.26, "lower_mark_eV": -5.9, "upper_mark_eV": -1.5}, "Zn 3d": {"electrons_per_atom": 10.0, "centre_eV": -7.49, "lower_mark_eV": -7.9, "upper_mark_eV": -6.8}, "Si 3p": {"electrons_per_atom": 2.8, "centre_eV": -4.65, "lower_mark_eV": -7.4, "upper_mark_eV": -1.5}}, "states_at_the_fermi_level_per_eV_per_atom": 0.4, "mean_states_per_eV_per_atom_in_ranges_from_the_fermi_level": {"−1.5 to 0 eV": 0.29, "−0.3 to 0 eV": 0.4, "0 to 0.3 eV": 0.35, "0 to 1.5 eV": 0.34}, "shares_at_the_fermi_level_percent": {"Rh 4d": 51, "Si 3p": 17, "Zn 3d": 1, "the rest": 31}, "states_at_the_fermi_level_per_eV_per_atom_of_its_element": {"Rh 4d": 0.51, "Zn 3d": 0.007, "Si 3p": 0.34}}, "ground_state": {"method": "r²SCAN", "program": "our DFT code", "energy_above_hull_meV_per_atom": 107, "magnetic_order": "none"}, "notes_on_the_results": {"notes": ["Within 1.5 eV of the Fermi level the density of states, per eV and atom and averaged over about 0.1 eV, is highest (0.71) at the lower end of that range. Within 1.5 eV of the Fermi level it is lowest (0.13) at −0.95 eV."]}, "run_times": {"this_property": ["Our DFT code, r²SCAN single point with density of states (10 atoms, 324 k-points, 2,057-point k-mesh for the density of states): 11 s on 16 vCPUs (AMD EPYC)."]}}